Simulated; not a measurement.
{"formula": "Ti2CN", "space_group": "P4/mmm", "property": "core-level shift in X-ray photoemission", "of": {"line": "N 1s", "reference": "TiN, in space group 225"}, "method": {"name": "r²SCAN without spin–orbit coupling, with a core electron lifted to the Fermi level on one atom in a supercell of 64 atoms, and the valence electrons relaxed (ΔSCF). Our own script subtracts the reference crystal's result", "program": "VASP 6.6.1", "known_error": "In our tests on 43 lines of metals it missed the measured shifts by 0.3 eV on average, and Pd's and Pt's in intermetallics were about 0.6 too high."}, "notes": ["A positive shift is a higher binding energy than the reference's. The initial-state part is from the level's depth in the ground state, and the screening part is positive where the hole is screened less well than in the reference. Satellites, vibrations and surfaces are left out.", "The level's depth is from the crystal's own cell, and the screening part from two runs of the supercell with the same settings, with the hole and without. There the hole's atom is a species of its own, and the others may have softer PAW files.", "The reference was calculated at its measured structure."], "caution": "The crystal's structure or ground state is in some doubt; see the notes after the results.", "values": {"binding_energy_from_the_fermi_level_eV": 396.93, "binding_energy_shift_eV": -0.24, "initial_state_part_eV": -0.22, "screening_part_eV": -0.02, "counted_from": "the Fermi level", "reference_counted_from": "the Fermi level"}, "structure": {"cell": {"a": 3.025, "c": 4.275}, "sites": [["Ti", "1a", 0, 0, 0], ["Ti", "1d", 0.5, 0.5, 0.5], ["C", "1b", 0, 0, 0.5], ["N", "1c", 0.5, 0.5, 0]], "relaxed_in": "r²SCAN", "starting_structure": "an ordered model of a disordered alloy, made by putting other elements into a structure from the Materials Project or the Crystallography Open Database and relaxing it with the learned potential PET-OMat"}, "ground_state": {"method": "r²SCAN", "program": "our DFT code", "energy_above_hull_meV_per_atom": 6, "magnetic_order": "none"}, "notes_on_the_results": {"notes": ["The remaining notes are on the crystal's structure and ground state.", "The crystal lies 6 meV per atom above another structure of this formula, one from our own calculations in space group I4_1/amd."]}, "run_times": {"this_property": ["VASP, r²SCAN ground state with its core levels, 2 runs: 46 s (2 atoms, 22×22×22 k-mesh) and 49 s (4 atoms, 5,324 k-points) on 16 vCPUs (AMD EPYC).", "VASP, r²SCAN ΔSCF core-level binding energy from a ground state and a core-hole run, 2 runs: 6.1 min (54 atoms, 4×4×4 k-mesh) and 10 min (64 atoms, 36 k-points) on 16 vCPUs (AMD EPYC).", "Together these used 4.8 vCPU-hours.", "Its runs, timed or not, include those on its reference."]}}